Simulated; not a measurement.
{"formula": "Ba3In2P4", "space_group": "C2/c", "property": "Seebeck coefficient against doping and temperature", "of": {"carriers": "electrons"}, "method": {"name": "Boltzmann equation at a constant relaxation time, on HSE06's bands with spin–orbit coupling, as our own script fitted them to its levels and r²SCAN's", "program": "The DFT code and BoltzTraP2 26.3.1"}, "notes": ["BoltzTraP2 interpolated the bands from 277 k-points that symmetry leaves distinct, and misses further points near the edges by about 3 meV.", "Each mass is that of one parabolic band with as many electrons and the same conductivity or Seebeck coefficient.", "The values without an axis are for grains of all orientations side by side. In so low a symmetry the axes are the conductivity's principal ones, which are found anew at each doping and temperature.", "While one sign of carrier conducts, the coefficient depends on how the relaxation time changes with energy, and not on its length. The second set of values has scattering in proportion to the density of states, which in doped crystals missed measurements by more, nearly always falling short, and sometimes had the wrong sign.", "The highest power factor is sought among the dopings of 10¹⁷ to 10²¹ per cm³ that give the coefficient the carriers' own sign, and leave the Fermi level within 0.5 eV of the gap.", "Doping only moves the Fermi level in the static crystal's bands, which is crude at 10²¹ per cm³. Phonon drag and polarons are left out, and whether the crystal can be so doped or so heated isn't calculated.", "The remaining notes are on the crystal's structure and ground state.", "The gap in r²SCAN+rVV10 is typically 20 to 30% too narrow, by our tests."], "caution": "Some of these results are doubtful; see the notes after them.", "values": {"net_doping_per_cm3": [1e+18, 1e+19, 1e+20, 1e+21], "seebeck_coefficient_microvolt_per_K": {"300 K": [-504, -314, -169, -68], "600 K": [-657, -460, -273, -112], "900 K": [-719, -521, -326, -143]}, "seebeck_coefficient_with_scattering_by_density_of_states_microvolt_per_K": {"300 K": [-396, -204, -56, -17], "600 K": [-532, -335, -152, -43], "900 K": [-614, -417, -226, -78]}, "seebeck_coefficient_by_axis_microvolt_per_K": {"best conducting": {"300 K": [-488, -297, -149, -50], "600 K": [-632, -435, -248, -95], "900 K": [-698, -500, -306, -130]}, "second": {"300 K": [-504, -313, -162, -90], "600 K": [-654, -457, -276, -133], "900 K": [-748, -550, -355, -160]}, "third": {"300 K": [-600, -410, -255, -66], "600 K": [-722, -524, -321, -111], "900 K": [-724, -525, -327, -142]}}, "conductivity_over_relaxation_time_1e18_per_ohm_m_s": {"300 K": [0.05, 0.49, 4.1, 27], "600 K": [0.033, 0.32, 3.1, 23], "900 K": [0.024, 0.24, 2.4, 19]}, "conductivity_over_relaxation_time_by_axis_1e18_per_ohm_m_s": {"best conducting": {"300 K": [0.093, 0.89, 6.9, 34], "600 K": [0.05, 0.5, 4.5, 28], "900 K": [0.033, 0.33, 3.2, 23]}, "second": {"300 K": [0.043, 0.41, 3.5, 28], "600 K": [0.027, 0.26, 2.5, 23], "900 K": [0.021, 0.21, 2.1, 20]}, "third": {"300 K": [0.016, 0.16, 1.9, 20], "600 K": [0.021, 0.21, 2.1, 17], "900 K": [0.018, 0.18, 1.8, 14]}}, "undoped_seebeck_coefficient_microvolt_per_K": {"900 K": 115}, "undoped_seebeck_coefficient_with_scattering_by_density_of_states_microvolt_per_K": {"900 K": 647}, "undoped_seebeck_coefficient_by_axis_microvolt_per_K": {"best conducting": {"900 K": 536}, "second": {"900 K": -462}, "third": {"900 K": 5}}, "undoped_conductivity_over_relaxation_time_1e18_per_ohm_m_s": {"900 K": 8.7e-05}, "undoped_conductivity_over_relaxation_time_by_axis_1e18_per_ohm_m_s": {"best conducting": {"900 K": 0.00012}, "second": {"900 K": 7.6e-05}, "third": {"900 K": 6.3e-05}}, "undoped_carriers_of_each_sign_per_cm3": {"900 K": 1500000000000000.0}, "fermi_level_above_the_conduction_band_bottom_eV": {"300 K": [-0.08, -0.02, 0.06, 0.18], "600 K": [-0.25, -0.13, -0.01, 0.15], "900 K": [-0.45, -0.27, -0.09, 0.12]}, "conductivity_mass_in_electron_masses": {"300 K": [0.56, 0.58, 0.69, 1.0], "600 K": [0.86, 0.87, 0.92, 1.3], "900 K": [1.2, 1.2, 1.2, 1.5]}, "seebeck_mass_in_electron_masses": {"300 K": [1.1, 1.1, 1.6, 2.3], "600 K": [1.8, 1.8, 1.9, 2.1], "900 K": [1.9, 1.9, 1.9, 1.9]}, "highest_power_factor_over_relaxation_time_1e10_W_per_m_K2_s": {"300 K": 17, "600 K": 33, "900 K": 41}, "doping_at_that_power_factor_per_cm3": {"300 K": 5e+20, "600 K": 5e+20, "900 K": 6e+20}, "seebeck_coefficient_at_that_power_factor_microvolt_per_K": {"300 K": -105, "600 K": -161, "900 K": -178}, "gap_of_these_bands_eV": 1.81}, "structure": {"cell": {"a": 14.012, "b": 10.871, "c": 7.07, "beta": 90.14}, "sites": [["Ba", "4e", 0, 0.0989, 0.25], ["Ba", "8f", 0.1225, 0.3705, 0.5438], ["In", "8f", 0.2037, 0.1224, 0.9158], ["P", "8f", 0.1162, 0.3253, 0.027], ["P", "8f", 0.1581, 0.0854, 0.568]], "relaxed_in": "r²SCAN+rVV10", "starting_structure": "a calculated one from the Materials Project"}, "ground_state": {"method": "r²SCAN+rVV10", "program": "dft", "energy_above_hull_meV_per_atom": 0, "magnetic_order": "none"}, "notes_on_the_results": {"notes": ["The bands are r²SCAN's, corrected by a fit to HSE06's own levels at 35 k-points. Near the edges the fit misses a point that is left out of it by about 6 meV, on average.", "The bands have a gap of 1.81 eV, against a gap of 1.51 eV in r²SCAN with spin–orbit coupling.", "Within 0.3 eV of their bottom, the conduction bands have minima at Γ (one valley), at Γ (one valley, 0.05 eV higher), at a point near k = (0.25, 0, 0.48) (2 valleys, 0.10 eV higher), at the zone-boundary point k = (0.5, 0.5, −0.5) (2 valleys, 0.13 eV higher) and further off at other points. Here k is in the reciprocal axes of the conventional cell. Valleys with a barrier of under 15 meV between them count as one.", "The undoped values hang on the gap, and the coefficient above all on the assumption that electrons and holes have the same relaxation time. At 900 K they hold only for a perfect crystal, since a real one's defects can outnumber so few carriers. At 900 K the coefficient can be tens of μV/K off, since the sums count no state over 18 kT from the Fermi level. At 300 and 600 K the gap is too wide for the sums to give them.", "The remaining notes are on the crystal's structure and ground state.", "Learned potentials relaxed some other structures of this formula and put them higher, and DFT didn't calculate them, so one may still be lower."], "on_the_method": {"known_error": "In our only tests with gaps over 1 eV in r²SCAN, on three oxides and TiCoSb, whose gaps reach 2.2 eV, it fell short of all 14 measured coefficients, typically by a third."}}, "run_times": {"this_property": ["r²SCAN single point (18 atoms, 24 k-points): 9 s on 4 vCPUs (AMD EPYC).", "r²SCAN single point (18 atoms, 90 k-points): 9 s on 16 vCPUs (AMD EPYC).", "r²SCAN single point with band energies, 3 runs (18 atoms, 24 k-points): from 9 s (bands at 15 k-points) to 17 s (bands at 58 k-points) on 16 vCPUs (AMD EPYC), summing to 36 s.", "r²SCAN+SOC single point with band energies, 8 runs (18 atoms, 24 k-points): from 17 s (bands at 5 k-points) to 89 s (bands at 64 k-points) on 16 vCPUs (AMD EPYC), summing to 8.1 min.", "Gaussian-process model of a hybrid's correction to the bands, 3 runs: 2 to 3 s each on 4 vCPUs (Intel Xeon), summing to 8 s.", "HSE06+SOC single point with band energies, 2 runs (18 atoms, 8 k-points, light settings): 3.6 min (bands at 12 k-points) and 4.8 min (bands at 18 k-points) on 32 vCPUs (AMD EPYC).", "BoltzTraP2, band interpolation and Boltzmann transport (18 atoms, 18 bands, 277 irreducible k-points): 4 s on 4 vCPUs (Intel Xeon).", "BoltzTraP2, band interpolation and search for valleys (18 atoms, 18 bands, 277 irreducible k-points): 2 s on 4 vCPUs (Intel Xeon).", "Together these used 6.9 vCPU-hours."]}}